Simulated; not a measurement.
{"material": "amorphous Si₅₆Ge₂₃Na₂₁ oxide", "nominal_atomic_percent": {"Ge": 8.57, "Na": 7.82, "O": 62.76, "Si": 20.86}, "how_its_cells_were_made": "The learned potential PET-MAD-S 1.6 cooled 6 melts of about 101 atoms (starting temperature 4100 to 4400 K) at 89 to 96 K/ps, with its pressure corrected to DFT's, to 45% of their starting temperature, and then to 300 K in a few ps. VASP, in r²SCAN+rVV10 without spin, then relaxed each glass's atoms and volume at 0 K. Springs kept the hot anions from pairing. So fast a quench leaves more disorder than a real glass has, and the composition may really crystallise or unmix.", "cells": 6, "density": {"method": "The volume that VASP's r²SCAN+rVV10 gave after the learned potential's quench.", "known_error": "It was 4% from the measured density (root mean square) in 45 oxide glasses and dense films.", "g_per_cm3": 2.71}, "thermal_conductivity": {"method": "Calculated by the harmonic theory of Allen and Feldman, in r²SCAN+rVV10 without spin, by our plane-wave PAW DFT code. That relaxed each cell's atoms again at its volume, to 0.003 eV/Å, and found its force constants by perturbation theory, at 500 eV and Γ. They were interpolated to 4×4×4 wavevectors, with the long-ranged forces of the Born charges. A mode's diffusivity sums its couplings to the others by the heat flux, and we gave that sum's delta function a Gaussian's standard deviation of 1.3 to 1.4 meV, which is four spacings of the lower half of the modes. The modes have Bose–Einstein statistics, and the structure is frozen at every temperature. Anharmonicity, the long free paths of sound waves, any electrons' heat and a film's interfaces are left out.", "known_error": "It usually reads low, and it failed its check on films. For about 55 bulk oxide glasses at room temperature, it gave a median 0.8 of the measured value, and 0.65 to 1.1 for eight in ten. About a quarter of those were measured as diffusivities, which we multiplied by our own heat capacities. For 19 oxide and nitride films the median was 0.8 too, but that range was 0.5 to 1.6, and it predicted the changes between one laboratory's films no better than assuming none. In–Zn and In–Ga–Zn oxides read 0.45 to 0.75, and no oxide of Hf or Zr could be checked. Other temperatures are nearly unchecked, and the cold values can be much lower still, as Si₃N₄'s was at 100 K.", "numerical_tests": "In tests on three to fourteen oxide cells each, other k-points, a higher cutoff or HSE06 moved the value at 300 K by under 2%. Twice the atoms moved Al₂O₃'s by 2%, and SiO₂'s by −1 ± 8%. VASP's force constants, with our own sum, agreed within 3% in two cells.", "at_300_k_w_per_m_k": 0.688, "its_standard_error_over_the_cells": 0.01, "by_cell_at_300_k_w_per_m_k": {"1": 0.653, "2": 0.667, "3": 0.682, "4": 0.732, "5": 0.677, "6": 0.715}, "thermal_diffusivity_at_300_k_mm2_per_s": 0.374, "by_temperature_w_per_m_k": {"100 K": 0.395, "150 K": 0.517, "200 K": 0.595, "250 K": 0.648, "300 K": 0.688, "400 K": 0.742, "500 K": 0.776, "600 K": 0.798}}, "minimum_thermal_conductivity": {"method": "Cahill and Pohl's formula, for comparison, with the speeds of sound from Voigt's averages of VASP's r²SCAN+rVV10 elastic constants. For those a learned potential proposed how the ions follow a strain.", "known_error": "For about 75 oxides and nitrides, the value at 300 K was a median 1.0 times the measured one, and 0.7 to 1.6 for eight in ten. Such cells' Young's moduli average about a fifth under the measured ones, so the speeds are probably a tenth low.", "longitudinal_and_transverse_speeds_km_per_s": [4.73, 2.82], "at_300_k_w_per_m_k": 0.88, "at_high_temperature_w_per_m_k": 0.96}, "thermodynamics": {"method": "Our harmonic sums over the same r²SCAN+rVV10 modes of our DFT code, at constant volume.", "known_error": "They weren't checked against measurements. They leave out anharmonicity, expansion, the glass transition and the configurational entropy.", "heat_capacity_j_per_g_k": {"100 K": 0.278, "150 K": 0.412, "200 K": 0.52, "250 K": 0.607, "300 K": 0.678, "400 K": 0.784, "500 K": 0.854, "600 K": 0.901}, "vibrational_entropy_at_300_k_j_per_k_and_mole_of_atoms": 17.0, "zero_point_energy_mev_per_atom": 91.0}, "vibrations": {"method": "Our sums over the same harmonic r²SCAN+rVV10 modes and Allen–Feldman diffusivities of our DFT code, with the cells pooled. A participation ratio is 1 where all atoms share a mode's energy equally.", "known_error": "They weren't checked against measurements. In four cells of various glasses, VASP's wavenumbers agreed within about 5 cm⁻¹ (root mean square). So small a cell describes the lowest band poorly, and overstates a localised mode's participation ratio.", "columns": ["per cent of the modes", "their mean diffusivity in mm²/s", "per cent of the conductivity at 300 K", "their mean participation ratio at Γ", "per cent of the infrared intensity at Γ, by the Born charges of every cell"], "by_wavenumber_per_cm": {"0 to 100": [8.4, 0.691, 23.6, 0.35, 0.4], "100 to 200": [15.0, 0.538, 31.7, 0.36, 1.6], "200 to 300": [14.5, 0.399, 21.1, 0.42, 3.6], "300 to 400": [12.3, 0.265, 10.7, 0.4, 5.7], "400 to 500": [9.9, 0.204, 5.8, 0.38, 7.2], "500 to 600": [6.1, 0.13, 1.9, 0.23, 4.4], "600 to 700": [6.1, 0.138, 1.6, 0.22, 4.2], "700 to 800": [5.6, 0.121, 1.0, 0.2, 5.8], "800 to 900": [4.2, 0.06, 0.3, 0.08, 8.9], "900 to 1000": [6.0, 0.115, 0.6, 0.12, 23.6], "1000 to 1100": [6.9, 0.205, 1.0, 0.18, 23.3], "1100 to 1200": [4.5, 0.22, 0.5, 0.12, 10.1], "1200 to 1300": [0.6, 0.089, 0.0, 0.04, 1.1]}}, "dielectric_response": {"method": "Perturbation theory in r²SCAN+rVV10 by our DFT code, on a shifted 2×2×2 mesh, with the ions' part from the harmonic modes at Γ. One soft mode can dominate that part in a cell, so these are medians over every cell.", "known_error": "These weren't themselves checked against measurements. In 356 oxide cells both constants were a median 2% above those of a method in VASP, whose static constant erred by about 25% against measured oxides. That one was 1.6 to 1.8 times too high for five of nine films with much La or Zr, and only 0.4 to 0.6 of the four highest measured constants, those of Nb₂O₅, SrTa₂O₆, LaLuO₃ and a bismuth borate.", "electronic_dielectric_constant": 2.3, "static_dielectric_constant": 5.57, "mean_born_charges_e": {"Ge": 3.19, "Na": 1.09, "O": -1.61, "Si": 3.15}}, "run_times": ["r²SCAN+rVV10 relaxation, perturbation theory with a field and Allen–Feldman sums in our DFT code, 6 runs (99 to 102 atoms): 419 to 679 s each on 16 vCPUs (AMD EPYC)."]}